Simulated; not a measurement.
{"title": "A matched pair for the selective deposition of HfO₂: Hf(NMe₂)₄, with Hacac as the inhibitor, on W(110) and on ZrO₂", "precursor": "Hf(NMe₂)₄ [tetrakis(dimethylamido)hafnium]", "inhibitor": "Hacac [acetylacetone (enol)]", "co-reactant": "H₂O [water]", "series": ["Selective deposition: Hf(NMe₂)₄ [tetrakis(dimethylamido)hafnium], after each inhibitor, on two surfaces. The first is bare W(110), and the second is hydroxylated monoclinic ZrO₂(-111), with 4.5 bridging OH per nm²", "Selective deposition: Hf(NMe₂)₄ [tetrakis(dimethylamido)hafnium], after Hacac [acetylacetone (enol)], on two surfaces. The first is bare W(110), and the second is each member in turn"], "method": "Plane-wave PAW DFT, on periodic slabs. Learned potentials quenched any glass and proposed the poses and paths, and r²SCAN+rVV10 refined the lowest, so it gives the structures, bond lengths and charges. The other functionals' energies are single points on those structures, with hybrids only where the slab has a gap. A lower pose or path may exist, and only a few sorts of first reaction were searched. On a layer those were up to three sorts at what is left of the surface, and one attack on the inhibitor.", "known_errors": "Such calculations failed our test of whether they predict a measured selectivity. A kinetic rule, which we fixed beforehand, turned their energies into a call of growth on one surface, on the other, or with no selectivity. It was right for 22 of 50 published cases (44%), where always saying “no selectivity” is right for 25. Of the 25 selective cases it got 6 and had 3 backwards, and it called 9 of the other 25 selective. Where all the functionals agreed it was right for 19 of 38. On 24 further cases it got 11, as does that same guess. This tests the slabs, the energies and that rule together, and says nothing of any one energy's accuracy. The simpler comparisons of rates that are given here weren't tested themselves, and neither they nor the methods' agreement should be read as a forecast of whether or where a film grows. Each surface is one small, ideal patch, which is taken to stay as it is. A rate is that of the most reactive site that was found, however scarce, so a face with few such sites can seem as reactive as one with many. Steps, grain boundaries, dirt, later reactions, the precursor's decomposition in the gas and the growth of nuclei are left out, so a ratio of first steps' rates isn't a film's selectivity. This method's transition states missed our check against measurements: r²SCAN+rVV10 put 18 of 19, mostly of small molecules on silicon and metals, lower against the gas than experiments do, and was off by 0.38 eV on average (76% of their mean size, or 3.7 decades in a rate at 250 °C), and rev-vdW-DF2 by 0.30 eV (59%). A second check judged r²SCAN+rVV10's mean errors by pass marks that we fixed beforehand. Its measurements are mostly of small molecules, and its desorptions mostly of weakly bound ones, near 200 K. The 55 free-energy barriers to desorption from metals were 22% off, mostly too high, which passes, but is no better than guessing one value for all (rev-vdW-DF2 was 30% off, mostly too low, and misses). Without Au and Ag r²SCAN+rVV10's error is 32%, which would miss. The 31 on bare oxides and graphite were 18% off, which passes (rev-vdW-DF2 was 29% off, and misses). The 20 prefactors of desorption were 1.5 decades off, mostly too high, which only just passes, but is no better than guessing one value for all. The 16 free-energy barriers to a first reaction on metals were 26% off, mostly too low, which misses (rev-vdW-DF2 was 26% off, mostly too low, and misses). The 14 free-energy barriers to a layer's decomposition on metals were 51% off, mostly too high, which misses, and is no better than guessing one value for all (rev-vdW-DF2 was 50% off, and misses). The worst was four times too high, in a perfect layer that left its fragments no free site, and 3 more layers gave no value. The 10 chances that a precursor reacts at a collision were 4.2 decades off, too high in 8, which misses, and is no better than guessing one value for all (rev-vdW-DF2 was 4.0 decades off, too high in 8, and misses). About half of those references are our estimates from the dose that saturates a face, whereas the calculation is for its best site. The 12 chances that H₂ or CH₄ reacts at a collision with a metal were 1.6 decades off, too high in 12, which passes (rev-vdW-DF2 was 1.0 decades off, too high in 10, and passes). The 43 full layers' densities were 27% off, which misses. On metals the outcome was right for 42 of 43 molecules that react on heating, and 18 of 27 that leave whole, which misses. Another 5 of its slowest cases hadn't ended. No rate was checked for a precursor of Mo, Ru or Hf, on a native oxide, or for any precursor on a layer.", "definitions": "Energies are electronic ones, in eV, with no zero-point term. A binding energy, a top and a reaction energy count from the surface and the molecule apart, and are negative where they lie lower. A reaction's top is its highest saddle, or what stands in for one, and its products may lie higher still. Its barrier is that top above the whole molecule's bound state, as it's given. No barrier was searched between that state and the gas or a path's start, so the desorption barrier is taken as the binding's size. A reaction's values are those of the site where its path was followed, and its product may lie lower at another. A table of the fastest reaction's rates takes each method's own fastest at each temperature. But on a layer each reaction's way in from the gas was followed too, and gives the top where it's the harder step. A layer's loss counts from the intact layer, with any co-reactant apart. It's that of one of the better-held molecules, so a weaker one may go sooner, and the last ones later. A method that has no value for it is given r²SCAN+rVV10's in the fates. Those and the uptakes are a freshly dosed layer's, before any co-reactant. A star marks what is bound to the surface, and ·H a molecule or ligand that has taken up a hydrogen.", "rates": {"about": "Rates are by transition-state theory, from each named method's energies on r²SCAN+rVV10's structures, with a value for each temperature. The spread is the range of the methods' logarithms. rev-vdW-DF2 and optB88-vdW are close kin, so their agreement shows little. Gases are ideal, with their translation, rigid rotation, symmetry number and spin. Calculated vibrations are r²SCAN+rVV10's harmonic ones, of the whole molecule and of the surface's light atoms that it engages. A small imaginary one counts as real, and any under 50 cm⁻¹ is raised to that. Estimated vibrations come from a rule of ours, which turns a gas's rigid motions into soft vibrations and is fitted to calculated ones, so their prefactors are only typical ones. On 919 calculated states, most of them outside that fit, it misses the free energy's thermal part by 12% on average (about 13-fold in a rate at 280 °C), and by far more with bulky ligands, so it's shifted to match a like calculated state where there is one. For a bulky precursor that is bonded or reacting on an insulator's layer, that shift instead comes from fits of ours to how tightly its structure is held, made on about 4,000 calculated states. With each face left out in turn, they miss those states' thermal part by 5% on average (about threefold in a rate at 250 °C). They're less sure in the most crowded states, and at a top that is no saddle. On a conductor's layer the same fits are used, and are less sure, since they were made on insulators. They're corrected there by half of their mean miss on the clean face, for that precursor or else for others. Every site is taken to cover 0.2 nm², to match the calculated one, to ignore its neighbours and to trap each molecule that strikes it while it's empty. Desorption follows from that by detailed balance. “At once” marks a constant over kT/h, about 10¹³ s⁻¹, where this theory fails and no spread is given. A reaction's rate is how fast an unreacted site is converted for good, if that were its only reaction. A product can fall back until its by-product leaves, or until a further step uses it up, which is assumed to take a second. Only the time that a site spends unreacted is counted, so a rate can exceed that step's. A reaction with no barrier, whose product lies below the bound molecule, is taken straight from the gas, with no wait as that molecule, so its rate is an upper limit. A layer's group that leaves as a molecule counts as lost only once it's in the gas. An H atom that splits off an arriving molecule on a metal is assumed not to return. The rate includes the wait for a molecule, so it can't exceed the collisions, and methods that all reach that limit may still differ on the barrier. Tunnelling, other conformers and a weakly bound molecule's free gliding are left out, so the spread isn't the whole error. These are single steps on an ideal face, and not rates of growth.", "celsius": [150, 250, 350], "pressures_Pa": {"precursor": 10, "inhibitor": 100, "co-reactant": 100}}, "surfaces": {"W(110)": {"is": "bare W(110)", "work_function_eV": {"r²SCAN+rVV10": 4.99}}, "ZrO₂": {"is": "hydroxylated monoclinic ZrO₂(-111), with 4.5 bridging OH per nm²", "note": "Every OH bridges two Zr, whereas half of those on the like face of HfO₂ are terminal, so the two differ in their sites as well as their cation.", "slab's_band_edges_from_the_vacuum_eV": {"r²SCAN+rVV10": {"highest_filled": -6.52, "lowest_empty": -2.09}, "HSE06-D3(BJ)": {"highest_filled": -7.22, "lowest_empty": -1.67}}}}, "precursor_on_the_clean_surfaces": {"W(110)": {"cell": "1.13 nm², 64 atoms before the gas, 3×3 k-points and 510 eV", "whole_molecule": {"held_by": "3 bonds between its Hf and the face's W and 3 bonds between its N and the face's W", "shortest_distances_Å": {"its Hf to the face's W": 2.97, "its N to the face's W": 2.3}, "its_most_stretched_bond": "Hf–N, by 7%", "bader_charge_of_the_bound_molecule_e": -0.37, "binding_energy_eV": {"r²SCAN+rVV10": -4.02, "rev-vdW-DF2": -3.41, "optB88-vdW": -3.36, "spread": "0.66 eV (16%)"}, "vibrations": "calculated", "desorption": {"log10_prefactor_per_second_at_250_C": 23.8, "log10_rate_constant_per_second": {"r²SCAN+rVV10": [-23.7, -14.6, -8.5], "rev-vdW-DF2": [-16.6, -8.8, -3.6], "optB88-vdW": [-15.9, -8.3, -3.2], "spread": [7.8, 6.3, 5.3]}}}, "fastest_reaction_by_r²SCAN+rVV10_at_250_C": {"equation": "Hf(NMe₂)₄ → C₈H₂₃HfN₄* + H*, by C–H scission", "sort": "scission of one of its C–H bonds", "lengths_at_its_top_Å": {"C–H, parting": 1.48}, "bader_charge_of_the_gas's_atoms_at_its_end_e": -1.24, "vibrations": "calculated", "log10_prefactor_per_second_at_250_C": 13.2}, "other_reactions": [{"equation": "Hf(NMe₂)₄ → Hf(NMe₂)₃* + NMe₂*", "doubts": ["Some of these results are doubtful; see the notes after them."], "notes_on_the_results": {"doubts": ["At 250 °C its product mostly falls back.", "One of its bonds parts where no saddle was located, so its saddle is that of another stage."]}}]}, "ZrO₂": {"cell": "1.33 nm², 126 atoms before the gas, 1×1 k-points and 540 eV", "doubts": ["Some of these results are doubtful; see the notes after them."], "whole_molecule": {"held_by": "2 bonds between its Hf and the face's O, 2 bonds between its N and the face's Zr and 1 hydrogen bond between its N and the face's H", "shortest_distances_Å": {"its Hf to the face's O": 2.16, "its N to the face's Zr": 2.42, "its N to the face's H": 1.93}, "its_most_stretched_bond": "Hf–N, by 14%", "bader_charge_of_the_bound_molecule_e": 0.07, "binding_energy_eV": {"r²SCAN+rVV10": -2.99, "rev-vdW-DF2": -2.35, "optB88-vdW": -2.74, "HSE06-D3(BJ)": -3.18, "ωB97M-V": -3.26, "spread": "0.91 eV (30%)"}, "vibrations": "calculated", "desorption": {"log10_prefactor_per_second_at_250_C": 25.3, "log10_rate_constant_per_second": {"r²SCAN+rVV10": [-8.6, -2.1, 2.3], "rev-vdW-DF2": [-1.0, 4.0, 7.4], "optB88-vdW": [-5.6, 0.3, 4.3], "HSE06-D3(BJ)": [-10.9, -3.9, 0.7], "ωB97M-V": [-11.8, -4.7, 0.1], "spread": [10.8, 8.7, 7.3]}}}, "fastest_reaction_by_r²SCAN+rVV10_at_250_C": {"equation": "O–H* + Hf(NMe₂)₄ → O–Hf(NMe₂)₃* + HNMe₂", "doubts": ["Its top is the highest structure on the lowest way through all that DFT's search calculated, and may be no true saddle.", "Some of these results are doubtful; see the notes after them."], "sort": "exchange of its NMe₂ with the face's O–H", "lengths_at_its_top_Å": {"O–H, parting": 1.19, "H–N, forming": 1.36, "Hf–O, forming": 2.13}, "reaction_energy_with_the_by_product_in_the_gas_eV": {"r²SCAN+rVV10": -3.19, "rev-vdW-DF2": -2.72, "optB88-vdW": -2.97, "HSE06-D3(BJ)": -3.5, "ωB97M-V": -3.37, "spread": "0.78 eV (24%)"}, "desorption_barrier_of_the_by_product_eV": {"r²SCAN+rVV10": 0.72, "rev-vdW-DF2": 0.64, "optB88-vdW": 0.77, "HSE06-D3(BJ)": 0.72, "ωB97M-V": 0.7, "spread": "0.13 eV (18%)"}, "vibrations": "calculated", "log10_prefactor_per_second_at_250_C": 12.8, "notes_on_the_results": {"doubts": ["An approximate top stands in for its transition state, so its rate is rough."]}}, "other_reactions": [{"equation": "Hf(NMe₂)₄ → Hf(NMe₂)₃* + NMe₂*", "notes_on_the_results": {"doubts": ["At 250 °C its product mostly falls back."]}}], "notes_on_the_results": {"doubts": ["The face has rearranged under the bound molecule, in that 1 of its Zr–O bonds parted. The binding includes that, and no barrier to it was searched for."]}}}, "inhibitor_on_the_clean_surfaces": {"W(110)": {"cell": "1.13 nm², 64 atoms before the gas, 3×3 k-points and 540 eV", "whole_molecule": {"held_by": "2 bonds between its O and the face's W and 6 bonds between its C and the face's W", "shortest_distances_Å": {"its O to the face's W": 2.01, "its C to the face's W": 2.2}, "its_most_stretched_bond": "C–O, by 11%", "bader_charge_of_the_bound_molecule_e": -1.36, "binding_energy_eV": {"r²SCAN+rVV10": -3.12, "rev-vdW-DF2": -2.61, "optB88-vdW": -2.42, "spread": "0.70 eV (22%)"}, "vibrations": "calculated", "desorption": {"log10_prefactor_per_second_at_250_C": 20.7, "log10_rate_constant_per_second": {"r²SCAN+rVV10": [-16.9, -9.7, -4.8], "rev-vdW-DF2": [-10.7, -4.7, -0.6], "optB88-vdW": [-8.5, -2.9, 0.9], "spread": [8.4, 6.8, 5.7]}}}, "fastest_reaction_by_r²SCAN+rVV10_at_250_C": {"equation": "Hacac → C₅H₇O₂* + H*, by C–H scission", "doubts": ["Some of these results are doubtful; see the notes after them."], "sort": "scission of one of its C–H bonds", "lengths_at_its_top_Å": {"C–H, parting": 1.46}, "bader_charge_of_the_gas's_atoms_at_its_end_e": -1.91, "reaction_energy_eV": {"r²SCAN+rVV10": -3.79, "rev-vdW-DF2": -3.2, "optB88-vdW": -3.02, "spread": "0.77 eV (20%)"}, "vibrations": "calculated", "log10_prefactor_per_second_at_250_C": 13.2, "notes_on_the_results": {"doubts": ["Its reaction energy is that of a lower form of the product, to which no way was calculated."]}}, "other_reactions": [{"equation": "Hacac → acac* + H*, by O–H scission", "r²SCAN+rVV10": {"reaction_energy_eV": -4.42}}]}, "ZrO₂": {"cell": "1.33 nm², 126 atoms before the gas, 1×1 k-points and 540 eV", "whole_molecule": {"held_by": "2 bonds between its O and the face's Zr and 1 hydrogen bond between its H and the face's O", "shortest_distances_Å": {"its O to the face's Zr": 2.39, "its H to the face's O": 2.17}, "bader_charge_of_the_bound_molecule_e": 0.01, "binding_energy_eV": {"r²SCAN+rVV10": -1.27, "rev-vdW-DF2": -1.02, "optB88-vdW": -1.22, "HSE06-D3(BJ)": -1.25, "ωB97M-V": -1.34, "spread": "0.32 eV (25%)"}, "vibrations": "calculated", "desorption": {"log10_prefactor_per_second_at_250_C": 18.5, "log10_rate_constant_per_second": {"r²SCAN+rVV10": [4.6, 7.2, 9.0], "rev-vdW-DF2": [7.6, 9.7, 11.1], "optB88-vdW": [5.1, 7.7, 9.4], "HSE06-D3(BJ)": [4.8, 7.4, 9.2], "ωB97M-V": [3.7, 6.6, 8.5], "spread": [3.9, 3.1, 2.6]}}}, "fastest_reaction_by_r²SCAN+rVV10_at_250_C": {"equation": "OH* + Hacac → acac* + H₂O (one of its paths)", "sort": "condensation of its O–H with the face's O–H group", "lengths_at_its_top_Å": {"O–H, parting": 0.99, "H–O, forming": 2.07, "Zr–O, forming": 2.38}, "reaction_energy_with_the_by_product_in_the_gas_eV": {"r²SCAN+rVV10": -0.67, "rev-vdW-DF2": -0.53, "optB88-vdW": -0.72, "HSE06-D3(BJ)": -0.85, "ωB97M-V": -0.82, "spread": "0.32 eV (48%)"}, "desorption_barrier_of_the_by_product_eV": {"r²SCAN+rVV10": 0.63, "rev-vdW-DF2": 0.58, "optB88-vdW": 0.6, "HSE06-D3(BJ)": 0.59, "ωB97M-V": 0.53, "spread": "0.10 eV (16%)"}, "vibrations": "calculated and estimated", "log10_prefactor_per_second_at_250_C": 13.4}, "other_reactions": [{"equation": "Hacac → acac* + H*, by O–H scission", "doubts": ["Some of these results are doubtful; see the notes after them."], "r²SCAN+rVV10": {"reaction_energy_eV": -1.81}, "notes_on_the_results": {"doubts": ["At 250 °C its product mostly falls back.", "Its top is a saddle that a separate search of ours found, and wasn't converged again here."]}}, {"equation": "OH* + Hacac → acac* + H₂O (one of its paths)", "r²SCAN+rVV10": {"reaction_energy_with_the_by_product_in_the_gas_eV": -0.37}, "notes_on_the_results": {"doubts": ["No barrier was found."]}}]}}, "inhibitor_layers": {"W(110)": {"form": "a layer of C₅H₇O₂ from Hacac, held by C–W and O–W bonds (Hacac → C₅H₇O₂* + ½ H₂)", "molecules_in_the_cell": 4, "molecules_per_nm2": 2.7, "height_Å": 4.1, "bonds_to_the_face": {"C–W": {"for_each_molecule": 4.0, "mean_Å": 2.34}, "O–W": {"for_each_molecule": 4.5, "mean_Å": 2.16}}, "share_of_the_face_hidden_from_above": 0.91, "widest_opening_from_above_Å": 1.3, "widest_opening_with_one_missing_Å": 5.1, "energy_of_adding_the_first_eV": {"r²SCAN+rVV10": -3.42, "rev-vdW-DF2": -3.03, "optB88-vdW": -3.04, "spread": "0.39 eV (11%)"}, "loss_by_H₂O": {"equation": "C₅H₇O₂* + H₂O → Hacac + OH*", "doubts": ["Some of these results are doubtful; see the notes after them."], "note": "In r²SCAN+rVV10 its top is crossed far faster than this, and the rate is set by the escape of what leaves.", "reaction_energy_with_the_by_product_adsorbed_eV": {"r²SCAN+rVV10": 0.06, "rev-vdW-DF2": 0.15, "optB88-vdW": 0.13, "spread": "0.09 eV"}, "reaction_energy_with_the_by_product_in_the_gas_eV": {"r²SCAN+rVV10": 2.45, "rev-vdW-DF2": 2.14, "optB88-vdW": 2.11, "spread": "0.34 eV (14%)"}, "the_same_with_the_product_settled_to_a_lower_form_which_the_rates_do_not_use_eV": {"r²SCAN+rVV10": 1.88, "rev-vdW-DF2": 1.63, "optB88-vdW": 1.62, "spread": "0.26 eV (14%)"}, "vibrations": "calculated", "notes_on_the_results": {"doubts": ["The layer is crowded, in that its weakest molecule gains 0.5 eV less than a lone one in r²SCAN+rVV10. Any one molecule's loss can relieve that, so a fast loss may only thin the layer."]}}}, "ZrO₂": {"form": "a layer of C₅H₇O₂ from Hacac, held by O–Zr bonds, in place of some of the face's OH (Hacac + OH* → C₅H₇O₂* + H₂O)", "molecules_in_the_cell": 4, "molecules_per_nm2": 3.0, "height_Å": 4.0, "bonds_to_the_face": {"O–Zr": {"for_each_molecule": 2.2, "mean_Å": 2.23}}, "share_of_the_face_hidden_from_above": 0.89, "widest_opening_from_above_Å": 1.4, "widest_opening_with_one_missing_Å": 3.7, "face's_protons_left_in_the_cell": {"O–H": 2}, "energy_of_adding_the_first_eV": {"r²SCAN+rVV10": -0.98, "rev-vdW-DF2": -0.8, "optB88-vdW": -0.98, "HSE06-D3(BJ)": -1.09, "ωB97M-V": -1.12, "spread": "0.32 eV (33%)"}, "loss_by_heat": {"equation": "C₅H₇O₂* + H* → Hacac", "doubts": ["The step C₅H₇O₂* + H* → Hacac uses up a cell's 2 remaining acidic H, so by itself it can take at most 2 of its 4 molecules, and only thins the layer.", "Some of these results are doubtful; see the notes after them."], "reaction_energy_with_the_by_product_in_the_gas_eV": {"r²SCAN+rVV10": 2.38, "rev-vdW-DF2": 1.96, "optB88-vdW": 2.29, "HSE06-D3(BJ)": 2.32, "ωB97M-V": 2.67, "spread": "0.71 eV (30%)"}, "vibrations": "calculated and estimated", "log10_rate_per_molecule_per_second": {"rev-vdW-DF2": [-16.5, -10.8, -6.9], "optB88-vdW": [-18.6, -12.5, -8.3], "HSE06-D3(BJ)": [-19.6, -9.0], "ωB97M-V": [-23.3, -16.3, -11.5]}, "notes_on_the_results": {"doubts": ["A constrained structure stands in for its transition state, so its rate is rough.", "The layer is crowded, in that its weakest molecule gains 0.6 eV less than a lone one in r²SCAN+rVV10. Any one molecule's loss can relieve that, so a fast loss may only thin the layer."]}}, "loss_by_H₂O": {"equation": "C₅H₇O₂* + H₂O → Hacac + OH*", "doubts": ["Some of these results are doubtful; see the notes after them."], "reaction_energy_with_the_by_product_in_the_gas_eV": {"r²SCAN+rVV10": 0.95, "rev-vdW-DF2": 0.74, "optB88-vdW": 1.0, "HSE06-D3(BJ)": 0.99, "ωB97M-V": 1.18, "spread": "0.44 eV (46%)"}, "vibrations": "calculated", "notes_on_the_results": {"doubts": ["The layer is crowded, in that its weakest molecule gains 0.6 eV less than a lone one in r²SCAN+rVV10. Any one molecule's loss can relieve that, so a fast loss may only thin the layer."]}}}}, "precursor_on_a_full_layer": {"W(110)": {"cell": "1.48 nm², with 140 atoms in the slab and its layer, 2×2 k-points and a cutoff of 540 eV", "whole_molecule": {"held_by": "no bond or hydrogen bond, going by distances", "shortest_distances_Å": {"its Hf to an inhibitor's H": 3.19}, "height_of_its_Hf_above_the_undisturbed_layer's_highest_heavy_atom_Å": 3.6, "bader_charge_of_the_bound_molecule_e": 0.02, "binding_energy_eV": {"r²SCAN+rVV10": -0.78, "rev-vdW-DF2": -0.64, "optB88-vdW": -0.93, "spread": "0.29 eV (37%)"}, "vibrations": "estimated", "desorption": {"log10_prefactor_per_second_at_250_C": 19.1, "log10_rate_constant_per_second": {"r²SCAN+rVV10": [11.1, 12.6, "at once"], "rev-vdW-DF2": [12.8, "at once", "at once"], "optB88-vdW": [9.3, 11.2, 12.5], "spread": [3.5, null, null]}}}, "fastest_reaction_by_r²SCAN+rVV10_at_250_C": {"equation": "Hf(NMe₂)₄ → C₈H₂₃HfN₄* + H*, by C–H scission", "doubts": ["Some of these results are doubtful; see the notes after them."], "sort": "scission of one of its C–H bonds", "lengths_at_its_top_Å": {"C–H, parting": 1.71}, "reaction_energy_eV": {"r²SCAN+rVV10": 0.07, "rev-vdW-DF2": 0.27, "optB88-vdW": 0.01, "spread": "0.26 eV"}, "vibrations": "estimated", "log10_prefactor_per_second_at_250_C": 10.7, "notes_on_the_results": {"doubts": ["By r²SCAN+rVV10 at 250 °C its H could return within a second, so its rate holds only if that H is carried off.", "Its saddle wasn't followed down to the reactants and the products.", "Its product has a HfC₈H₂₃N₄ with no bond to the face or the layer. Whether that would stay wasn't calculated."]}}, "other_reactions": [{"equation": "Hf(NMe₂)₄ → Hf(NMe₂)₃* + NMe₂*", "doubts": ["Some of these results are doubtful; see the notes after them."], "r²SCAN+rVV10": {"reaction_energy_eV": -0.08}, "notes_on_the_results": {"doubts": ["Its saddle wasn't followed down to the reactants and the products.", "The search moved inhibitors by up to 1.8 Å across the face, and the energies include that. No barrier to those moves was calculated, so the layer may block more than this shows."]}}]}, "ZrO₂": {"cell": "1.33 nm², with 174 atoms in the slab and its layer, 1×1 k-points and a cutoff of 540 eV", "not_searched": ["The clean face's reaction Hf(NMe₂)₄ → Hf(NMe₂)₃* + NMe₂* wasn't searched here."], "whole_molecule": {"held_by": "no bond or hydrogen bond, going by distances", "shortest_distances_Å": {"its Hf to an inhibitor's H": 2.98}, "height_of_its_Hf_above_the_undisturbed_layer's_highest_heavy_atom_Å": 3.2, "bader_charge_of_the_bound_molecule_e": 0.01, "binding_energy_eV": {"r²SCAN+rVV10": -0.61, "rev-vdW-DF2": -0.5, "optB88-vdW": -0.79, "HSE06-D3(BJ)": -0.66, "ωB97M-V": -0.69, "spread": "0.29 eV (48%)"}, "vibrations": "estimated", "desorption": {"log10_rate_constant_per_second": {"r²SCAN+rVV10": ["at once", "at once", "at once"], "rev-vdW-DF2": ["at once", "at once", "at once"], "optB88-vdW": [11.0, 12.6, "at once"], "HSE06-D3(BJ)": [12.6, "at once", "at once"], "ωB97M-V": [12.2, "at once", "at once"]}}}}}, "precursor_on_a_layer_with_one_molecule_missing": {"W(110)": {"cell": "1.48 nm², with 126 atoms in the slab and its layer, 2×2 k-points and a cutoff of 540 eV", "not_searched": ["No further reaction was searched, since in the learned potential the precursor reacts freely with the face itself."], "whole_molecule": {"held_by": "no bond or hydrogen bond, going by distances", "shortest_distances_Å": {"its H to the face's W": 2.52}, "height_of_its_Hf_above_the_undisturbed_layer's_highest_heavy_atom_Å": 2.5, "bader_charge_of_the_bound_molecule_e": 0.0, "binding_energy_eV": {"r²SCAN+rVV10": -0.92, "rev-vdW-DF2": -0.73, "optB88-vdW": -0.99, "spread": "0.26 eV (28%)"}, "vibrations": "estimated", "desorption": {"log10_prefactor_per_second_at_250_C": 19.1, "log10_rate_constant_per_second": {"r²SCAN+rVV10": [9.5, 11.3, 12.6], "rev-vdW-DF2": [11.8, "at once", "at once"], "optB88-vdW": [8.6, 10.6, 12.0], "spread": [3.2, null, null]}}}, "fastest_reaction_by_r²SCAN+rVV10_at_250_C": {"equation": "Hf(NMe₂)₄ → C₈H₂₃HfN₄* + H*, by C–H scission", "doubts": ["Some of these results are doubtful; see the notes after them."], "sort": "scission of one of its C–H bonds", "lengths_at_its_top_Å": {"C–H, parting": 1.57}, "vibrations": "estimated", "log10_prefactor_per_second_at_250_C": 12.1, "notes_on_the_results": {"doubts": ["By r²SCAN+rVV10 at 250 °C its H could return within a second, so its rate holds only if that H is carried off."]}}}}, "comparison": {"about": "These are calculated steps on ideal slabs, and no forecast of whether or where a film grows, even where the methods agree. A rule that we built on such steps called 22 of 50 published cases of selective deposition rightly (44%), where always saying “no selectivity” gets 25. What follows comes from the same states as the rates above. The precursor's uptake is how often an empty site gains it for at least a second. Where the bound molecule stays that long, every collision is assumed to count, less any that a calculated saddle before that state turns back. Otherwise it's the collisions times the chance of its likeliest reaction that leaves its central atom there. It has a range where a product can fall back or carry that atom off, or where the whole molecule, if it ignored its neighbours, would fill most sites but leaves within a second, as the further step that uses that state up takes a second or no time. Where r²SCAN+rVV10 has a by-product leave within that second, its calculated exit is the further step, and gives no range. By our own criterion the inhibitor stays where a lone molecule takes the layer's form within 100 s at 100 Pa, and then can't return to the gas within a second. A form that loses an H to a metal, or an acidic one to a bare metallic nitride's N or a metal's adsorbed O (whose hop to the metal is assumed), stays instead unless it's over 0.2 eV uphill in free energy, with that H adsorbed or gone as H₂ at 0.1 Pa, and always where we lack the H's energy. The layer is then taken to be complete, unless heat removes one of its molecules, or takes one over the top of a scission on a metal (other than a β hydrogen's), within a second, which may only thin it, and the precursor then has no rate. Nor has it where a form that wouldn't last crosses such a top, or loses one of two fragments other than H, sooner than it returns to the gas. Otherwise, where no form stays the surface is taken to be clean, though a few molecules may still break there, and where only another form does, whose layer wasn't calculated, the precursor has no rate. A layer is full by our own cut-off on what a further molecule gains, and a missing molecule's site is as it was before the inhibitor came. Further bonds, cross-links and reactions of a molecule's leftover ligands are left out, and only a few sorts of loss were searched. A form that has given off a by-product is assumed not to return, though on a hydroxylated oxide it might, by taking a neighbouring OH's proton.", "the_inhibitor's_fate": {"W(110)": {"note": "These leave out its decomposition, which has no calculated rate.", "r²SCAN+rVV10": ["stays unless it decomposes", "stays unless it decomposes", "stays unless it decomposes"], "rev-vdW-DF2": ["stays unless it decomposes", "stays unless it decomposes", "stays unless it decomposes"], "optB88-vdW": ["stays unless it decomposes", "stays unless it decomposes", "stays unless it decomposes"]}, "ZrO₂": {"r²SCAN+rVV10": ["stays", "stays", "stays"], "rev-vdW-DF2": ["stays", "stays", "stays"], "optB88-vdW": ["stays", "stays", "stays"], "HSE06-D3(BJ)": ["stays", "stays", "stays"], "ωB97M-V": ["stays", "stays", "stays"]}}, "log10_of_the_precursor's_uptake_on_W(110)_over_that_on_ZrO₂": {"without the inhibitor": {"r²SCAN+rVV10": [0.0, 0.0, 0.0], "rev-vdW-DF2": [0.0, 0.0, 0.0], "optB88-vdW": [0.0, 0.0, 0.0], "spread": [0.0, 0.0, 0.0]}}, "at_250_C": {"the inhibitor": "By r²SCAN+rVV10, on W(110) the inhibitor stays unless it decomposes, and on ZrO₂ it stays. On W(110) the layer's form comes from scission of its O–H bond, but a lone molecule mostly reacts by scission of one of its C–H bonds, from which no way to that form was calculated. On W(110) no rate is given for the layer's loss by heat.", "without the inhibitor": "By r²SCAN+rVV10, on W(110) the precursor binds by 4.0 eV and stays, and is assumed to be taken up at every collision, which is an upper limit, as any barrier on its way in is left out. On ZrO₂ the precursor binds by 3.0 eV and stays, and is assumed to be taken up at every collision, which is an upper limit, as any barrier on its way in is left out. On ZrO₂ the face has to rearrange to reach its bound state. Its calculated uptake is within tenfold on the two by all 3 methods. It's over 1 s⁻¹ on both by all 3 methods."}}, "run_times": {"about": "Measured hours of all the calculations that this pair draws on, most of which other records share. A card is a GPU.", "programs": ["dft", "dft", "PET-MAD-S 1.6.0", "dft-python", "simple-dftd3 1.7"], "r²SCAN+rVV10": {"core_hours": 1355.46}, "rev-vdW-DF2": {"core_hours": 136.07}, "optB88-vdW": {"core_hours": 140.21}, "HSE06-D3(BJ)": {"core_hours": 57.68, "card_hours": 0.26}, "ωB97M-V": {"core_hours": 152.47, "card_hours": 0.62}, "searches, and other runs": {"core_hours": 826.38, "card_hours": 0.33}}}